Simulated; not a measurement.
{"subject": "SiGe with In on 3.7% of the Ge sites (8.7×10²⁰ cm⁻³)", "series": ["Dopants on 3.7% of the Ge sites of SiGe (8.7×10²⁰ cm⁻³)", "In on Ge in SiGe"], "host": {"name": "SiGe", "space_group": "F-43m", "conventional_vectors_ang": {"a": [5.547, 0.0, 0.0], "b": [0.0, 5.547, 0.0], "c": [0.0, 0.0, 5.547]}, "about": "Its lattice was relaxed beforehand in our DFT code, with r²SCAN. It's an ordered model of an alloy whose real crystals are usually disordered.", "conduction_edge_at": "0.83 of the way from Γ to X", "valence_edge_at": "Γ"}, "cell": {"about": "One neutral dopant in a periodic cell with the undoped lattice, so the dopants form an ordered array, all of them substitutional, with no pairs, clusters or compensating defects. It doesn't show whether so much can be dissolved, or how much of it would be active in a real sample. In particular, one neutral dopant can't form a negative DX centre by taking another's electron.", "formula": "Ge26Si27In", "nearest_dopants_apart_ang": 11.8, "vectors_ang": [[0.0, 8.32, 8.32], [8.32, 0.0, 8.32], [8.32, 8.32, 0.0]]}, "structure": {"method": "r²SCAN in VASP 6.6.1 (our patched build), on a k-mesh of 3×3×3, through Γ, with our own optimiser. PBEsol first relaxed 6 starts with no symmetry in a cell of 64 atoms: the dopant on its site, with its neighbours moved out or in, with a bond broken in either of two ways, and shaken. r²SCAN then relaxed the lowest few there, each with the symmetry that it nearly had, and the best once more with no symmetry and a bond stretched. The lowest, and up to three others that might be lower at this concentration, were then relaxed in this cell. A form with less symmetry is taken only if it's lower by about 0.03 eV. In r²SCAN, a dopant whose valence differs from the replaced atom's began with a moment, and unless one is given lost it, or was lower without it. A hybrid's own relaxation, which wasn't run, might trap a carrier that this leaves free.", "site": "Ge site, beside 4 Si", "point_group": "-43m", "keeps_the_site's_symmetry": true, "dopant's_move_ang": 0.0, "bonds_ang": ["Si 2.508", "Si 2.508", "Si 2.508", "Si 2.508"], "the_replaced_atom's_bonds_ang": ["Si 2.402", "Si 2.402", "Si 2.402", "Si 2.402"], "atoms_near_the_dopant_ang": ["In 0.000 0.000 0.000", "Si 1.448 -1.448 -1.448", "Si -1.448 1.448 -1.448", "Si -1.448 -1.448 1.448", "Si 1.448 1.448 1.448", "Ge 2.785 2.785 0.009", "Ge -2.785 -2.785 0.009", "Ge 2.785 0.009 2.785", "Ge -0.009 -2.785 2.785", "Ge -2.785 0.009 -2.785", "Ge -0.009 2.785 -2.785", "Ge 0.009 2.785 2.785", "Ge -2.785 -0.009 2.785", "Ge -2.785 2.785 -0.009", "Ge 0.009 -2.785 -2.785", "Ge 2.785 -0.009 -2.785", "Ge 2.785 -2.785 -0.009"]}, "lattice_strain": {"method": "r²SCAN in VASP 6.6.1 (our patched build): the doped cell's stress, less the undoped cell's and corrected for the plane waves' cutoff and the forces left on its atoms, over the host's stiffness. This is the strain that would free the cell, to first order, averaged over the dopant's orientations. It includes the free carriers' own effect. The bands below are at the undoped lattice, and the gap's further change is the undoped host's under this strain, in r²SCAN.", "known_error": "Against measured lattices, for 17 dopants in Si, Ge, diamond, GaAs, GaSb and two oxides, the median error in the strain over the dopants' density was 0.25 Å³, or 9%, with every sign right, which passed our check. In those oxides, Nb's in SrTiO₃ was 1% too large, and Sn's in In₂O₃ 37% too small. It has no layered host.", "mean_linear_strain_percent": 0.315, "linear_strain_over_the_dopants'_density_ang3": 3.63, "gap's_further_change_eV": 0.015}, "bands": {"method": "Each method is a self-consistent run in VASP 6.6.1 (our patched build) on the structure above, with a Gaussian smearing of 0.08 eV and no spin–orbit coupling. Our own script unfolds its orbitals by projecting them on the host's Bloch states. A doped cell's band edge is where most of the weight of the host's edge state has gone, so the dopant's own states may lie in the gap beyond it. Where the dopant splits degenerate states, an edge or valley is the mean of those that fold onto one k-point of the cell. Changes are from the same cell with no dopant, and an edge's own shift is against the mean potential at the cores of the host's atoms beyond the dopant's neighbours. A share on an atom is that of the weight within all the atoms' spheres. Carriers count as free where over half of their orbital (or 35%, if that gives a whole number of them) lies on the host's few states nearest the edge, or nearly all on its nearest dozen, and the edge itself holds some. Two filled orbitals that share one such state evenly count as one. The plane waves reach 330 eV, with the PAW files Ge_GW, In_d_GW and Si_GW. The undoped host's Fermi surface for that many carriers comes from fine k-meshes of its primitive cell, in the same method, at 0 K, and gives the rigid bands' values. The unfolded band's shift and slope at 4 pairs of k-points then give the values with the dopant, and those with the same carriers in a uniform background in its place. Those points lie away from the array's Bragg planes, on HSE06's surface for the nearest of 0.5, 1, 2 or 3 carriers in the cell. An ordered array also slows an orbital just by mixing in the host's states that it folds nearby, as a random alloy wouldn't. So the slope is divided by that which the same mixture of up to 14 of the nearest would have in the rigid bands. The Fermi level and the edges keep the array's repulsion between those states, except among nearly level ones, whose mean is taken. The optical mass is ne²/ε₀ωp², with ωp unscreened, so a measured plasma edge lies lower by about √ε∞. It has no enhancement by phonons. None of these functionals has the carriers' dynamical screening, which narrows a real doped crystal's gap, and only the hybrid has part of their exchange.", "known_error": "The masses missed our check against measured plasma energies: for 10 pairs of host and dopant, HSE06's median error was 32%, and the meta-GGAs' 19 to 34%. In HSE06, Mo in In₂O₃ got no mass, and counts as a miss. P in Ge was within 1%, Sn in In₂O₃ about 10% too light, C in GaAs 45% too heavy, and Nb in SrTiO₃ 65% too light. Two labs' masses for Al in ZnO themselves differ by a factor of 1.8. The rise of the absorption edge, or of the Fermi level over the valence edge, missed our check: for 10 donors in oxides and GaN, HSE06's was always above the measured one, by a median of 0.24 eV, or 82%, and the meta-GGAs' by 0.23 to 0.29 eV. It had the right order in 39 of the 41 pairs of one lab's samples that differ by over 0.05 eV. The gap's narrowing by carriers missed our check: for Si in β-Ga₂O₃ and Zn in GaAs, HSE06 gave only about 12% of that inferred from measurements, and the meta-GGAs about 5%. In our tests on F in ZnO and Al in Si, a cutoff of 620 eV with finer grids moved the meta-GGAs' change of gap, Fermi level and mass by at most 1%. For Al in 54 atoms of Si, a finer k-mesh moved HSE06's by 3%, 1% and under 1%. The array's shape matters. For 147 dopants in two shapes of cell, scaled to one concentration, r²SCAN's change of gap differed by a median of 0.012 eV (28% of it), and for one in ten by over 0.04 eV, or more than its own size. Between two shapes of cell, for 120 donors and acceptors in r²SCAN, the dopant's effect on the Fermi level differed by a median of 0.006 eV (2% of its depth), and for one in ten by over 0.04 eV (9%). Its effect on the mass differed by under 4% of the mass for nine in ten.", "HSE06, a screened hybrid": {"k_mesh": "2×2×2, through Γ", "spin": "It was run without spin.", "outcome": "Each dopant gives 1 free hole to the host's valence band, or 8.7×10²⁰ cm⁻³.", "undoped_gap_eV": 1.1, "gap_change_eV": -0.201, "conduction_edge": {"shift_eV": 0.062, "weight_kept_percent": 97, "on_the_dopant_percent": 1.6}, "valence_edge": {"shift_eV": 0.263, "weight_kept_percent": 83, "on_the_dopant_percent": 8.6, "split_between": [{"shift_eV": -0.603, "weight_percent": 16}, {"shift_eV": 0.263, "weight_percent": 83}]}, "next_valleys": [{"band": "conduction", "at": "L", "from_the_edge_when_undoped_eV": 0.43, "change_eV": 0.006}], "free_holes": {"with_the_dopant": {"fermi_level_below_the_valence_edge_eV": 0.334, "fermi_level_below_the_conduction_edge_eV": 1.233, "optical_mass_in_electron_masses": 0.325, "unscreened_plasma_energy_eV": 1.92}, "undoped_in_a_uniform_background": {"gap_change_eV": -0.012, "fermi_level_below_the_valence_edge_eV": 0.334, "optical_mass_in_electron_masses": 0.321, "unscreened_plasma_energy_eV": 1.93}, "undoped_with_rigid_bands": {"fermi_level_below_the_valence_edge_eV": 0.323, "optical_mass_in_electron_masses": 0.324, "unscreened_plasma_energy_eV": 1.92, "states_at_the_fermi_level_per_eV_cm3": 4.3e+21}}, "band_at_the_fermi_surface": {"slope_over_the_undoped_band's": 1.0, "at_each_pair_of_k_points": [1.0, 1.0, 1.0, 1.0], "with_only_the_seven_nearest_put_down_to_the_array": 0.97, "with_the_array's_own_slowing": 0.87, "weight_kept_percent": 78, "on_the_dopant_percent": 9.2, "mostly_in_its_shell": "p", "on_the_replaced_atom_when_undoped_percent": 2.2}, "notes": ["The dopant's effect on the Fermi level's depth is uncertain, as another method's note shows."]}, "r²SCAN, a meta-GGA": {"k_mesh": "6×6×6, through Γ", "spin": "It was run without spin.", "outcome": "Each dopant gives 1 free hole to the host's valence band, or 8.7×10²⁰ cm⁻³.", "undoped_gap_eV": 0.774, "gap_change_eV": -0.162, "conduction_edge": {"shift_eV": 0.063, "weight_kept_percent": 97, "on_the_dopant_percent": 1.7}, "valence_edge": {"shift_eV": 0.225, "weight_kept_percent": 83, "on_the_dopant_percent": 8.8, "split_between": [{"shift_eV": -0.601, "weight_percent": 15}, {"shift_eV": 0.225, "weight_percent": 83}]}, "next_valleys": [{"band": "conduction", "at": "L", "from_the_edge_when_undoped_eV": 0.421, "change_eV": 0.003}], "free_holes": {"with_the_dopant": {"fermi_level_below_the_valence_edge_eV": 0.327, "fermi_level_below_the_conduction_edge_eV": 0.939, "optical_mass_in_electron_masses": 0.325, "unscreened_plasma_energy_eV": 1.92}, "undoped_in_a_uniform_background": {"gap_change_eV": 0.019, "fermi_level_below_the_valence_edge_eV": 0.328, "optical_mass_in_electron_masses": 0.321, "unscreened_plasma_energy_eV": 1.93}, "undoped_with_rigid_bands": {"fermi_level_below_the_valence_edge_eV": 0.328, "optical_mass_in_electron_masses": 0.32, "unscreened_plasma_energy_eV": 1.93, "states_at_the_fermi_level_per_eV_cm3": 4.3e+21}, "rigid_bands'_change_with_spin_orbit_coupling": {"fermi_level's_depth_eV": 0.055, "optical_mass_percent": 8}}, "band_at_the_fermi_surface": {"slope_over_the_undoped_band's": 0.98, "at_each_pair_of_k_points": [0.98, 0.98, 0.98, 0.98], "with_only_the_seven_nearest_put_down_to_the_array": 0.96, "with_the_array's_own_slowing": 0.87, "weight_kept_percent": 79, "on_the_dopant_percent": 9.5, "mostly_in_its_shell": "p", "on_the_replaced_atom_when_undoped_percent": 2.2}, "notes": ["The dopant's effect on the Fermi level's depth is uncertain. Against the uniform background it's -0.00 eV by the sampled k-points, but -0.03 eV by the two cells' own k-meshes, of a depth of 0.33 eV."]}, "TASK, a meta-GGA made for band gaps": {"k_mesh": "6×6×6, through Γ", "spin": "It was run without spin.", "outcome": "Each dopant gives 1 free hole to the host's valence band, or 8.7×10²⁰ cm⁻³.", "undoped_gap_eV": 1.105, "gap_change_eV": -0.18, "conduction_edge": {"shift_eV": 0.065, "weight_kept_percent": 97, "on_the_dopant_percent": 1.3}, "valence_edge": {"shift_eV": 0.246, "weight_kept_percent": 84, "on_the_dopant_percent": 8.6, "split_between": [{"shift_eV": -0.679, "weight_percent": 15}, {"shift_eV": 0.246, "weight_percent": 84}]}, "next_valleys": [{"band": "conduction", "at": "L", "from_the_edge_when_undoped_eV": 0.541, "change_eV": -0.001}], "free_holes": {"with_the_dopant": {"fermi_level_below_the_valence_edge_eV": 0.36, "fermi_level_below_the_conduction_edge_eV": 1.285, "optical_mass_in_electron_masses": 0.303, "unscreened_plasma_energy_eV": 1.99}, "undoped_in_a_uniform_background": {"gap_change_eV": 0.021, "fermi_level_below_the_valence_edge_eV": 0.364, "optical_mass_in_electron_masses": 0.297, "unscreened_plasma_energy_eV": 2.01}, "undoped_with_rigid_bands": {"fermi_level_below_the_valence_edge_eV": 0.364, "optical_mass_in_electron_masses": 0.297, "unscreened_plasma_energy_eV": 2.01, "states_at_the_fermi_level_per_eV_cm3": 3.9e+21}}, "band_at_the_fermi_surface": {"slope_over_the_undoped_band's": 0.98, "at_each_pair_of_k_points": [0.98, 0.98, 0.98, 0.98], "with_only_the_seven_nearest_put_down_to_the_array": 0.96, "with_the_array's_own_slowing": 0.86, "weight_kept_percent": 79, "on_the_dopant_percent": 9.5, "mostly_in_its_shell": "p", "on_the_replaced_atom_when_undoped_percent": 2.2}, "notes": ["The dopant's effect on the Fermi level's depth is uncertain, as another method's note shows."]}, "LAK, a meta-GGA made for gaps and bonding": {"k_mesh": "6×6×6, through Γ", "spin": "It was run without spin.", "outcome": "Each dopant gives 1 free hole to the host's valence band, or 8.7×10²⁰ cm⁻³.", "undoped_gap_eV": 1.111, "gap_change_eV": -0.176, "conduction_edge": {"shift_eV": 0.064, "weight_kept_percent": 97, "on_the_dopant_percent": 1.5}, "valence_edge": {"shift_eV": 0.239, "weight_kept_percent": 81, "on_the_dopant_percent": 9.4, "split_between": [{"shift_eV": -0.579, "weight_percent": 17}, {"shift_eV": 0.239, "weight_percent": 81}]}, "next_valleys": [{"band": "conduction", "at": "L", "from_the_edge_when_undoped_eV": 0.451, "change_eV": 0.001}], "free_holes": {"with_the_dopant": {"fermi_level_below_the_valence_edge_eV": 0.315, "fermi_level_below_the_conduction_edge_eV": 1.25, "optical_mass_in_electron_masses": 0.346, "unscreened_plasma_energy_eV": 1.86}, "undoped_in_a_uniform_background": {"gap_change_eV": 0.018, "fermi_level_below_the_valence_edge_eV": 0.32, "optical_mass_in_electron_masses": 0.338, "unscreened_plasma_energy_eV": 1.88}, "undoped_with_rigid_bands": {"fermi_level_below_the_valence_edge_eV": 0.321, "optical_mass_in_electron_masses": 0.337, "unscreened_plasma_energy_eV": 1.88, "states_at_the_fermi_level_per_eV_cm3": 4.4e+21}}, "band_at_the_fermi_surface": {"slope_over_the_undoped_band's": 0.97, "at_each_pair_of_k_points": [0.97, 0.97, 0.97, 0.97], "with_only_the_seven_nearest_put_down_to_the_array": 0.95, "with_the_array's_own_slowing": 0.84, "weight_kept_percent": 76, "on_the_dopant_percent": 10.0, "mostly_in_its_shell": "p", "on_the_replaced_atom_when_undoped_percent": 2.2}, "notes": ["The dopant's effect on the Fermi level's depth is uncertain. Against the uniform background it's -0.01 eV by the sampled k-points, but -0.04 eV by the two cells' own k-meshes, of a depth of 0.31 eV."]}, "agreement": "The methods agree on the number of free carriers. At the undoped lattice the gap narrows in HSE06, r²SCAN, TASK and LAK. Against the rigid bands', the optical mass changes by no more than 8% in HSE06, r²SCAN, TASK and LAK."}, "run_times": ["PBEsol relaxation of a doped cell in VASP, 6 runs (64 atoms): 212 to 395 s each on 8 vCPUs (AMD EPYC).", "r²SCAN relaxation of a doped cell in VASP (64 atoms): 599 s on 16 vCPUs (AMD EPYC).", "r²SCAN relaxation of a doped cell in VASP (64 atoms): 1,034 s on 32 vCPUs (AMD EPYC).", "r²SCAN relaxation of a doped cell in VASP (54 atoms): 740 s on 8 vCPUs (AMD EPYC).", "r²SCAN bands of the doped cell in VASP (54 atoms): 605 s on 16 vCPUs (AMD EPYC).", "r²SCAN stress of the doped cell in VASP (54 atoms): 587 s on 16 vCPUs (AMD EPYC).", "r²SCAN stress of the undoped cell in VASP (54 atoms): 821 s on 16 vCPUs (AMD EPYC).", "r²SCAN bands of the undoped cell in VASP (54 atoms): 612 s on 16 vCPUs (AMD EPYC).", "r²SCAN bands of the undoped cell with carriers in a uniform background in VASP (54 atoms): 446 s on 16 vCPUs (AMD EPYC).", "TASK bands of the doped cell in VASP (54 atoms): 1,503 s on 16 vCPUs (Intel Xeon).", "TASK bands of the undoped cell in VASP (54 atoms): 549 s on 16 vCPUs (Intel Xeon).", "TASK bands of the undoped cell with carriers in a uniform background in VASP (54 atoms): 680 s on 16 vCPUs (AMD EPYC).", "LAK bands of the doped cell in VASP (54 atoms): 638 s on 16 vCPUs (AMD EPYC).", "LAK bands of the undoped cell in VASP (54 atoms): 820 s on 16 vCPUs (AMD EPYC).", "LAK bands of the undoped cell with carriers in a uniform background in VASP (54 atoms): 922 s on 16 vCPUs (AMD EPYC).", "HSE06 bands of the doped cell in VASP (54 atoms): 1,524 s on 32 vCPUs (AMD EPYC).", "HSE06 bands of the undoped cell in VASP (54 atoms): 1,446 s on 32 vCPUs (AMD EPYC).", "HSE06 bands of the undoped cell with carriers in a uniform background in VASP (54 atoms): 969 s on 32 vCPUs (Intel Xeon)."]}